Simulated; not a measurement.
{"formula": "Yb2CuWO6", "space_group": "C2/m", "property": "relaxed structure and formation energy", "method": {"name": "r²SCAN+U (U = 3 eV on W)", "program": "dft", "known_error": "On oxides and halides with a U in our tests, it missed measured formation enthalpies by 0.03 eV per atom and volumes by 1% on average."}, "notes": ["A learned potential took the relaxation's first steps, and DFT finished it. No distortion of lower symmetry was looked for, except any that an order of spins or orbitals brings, so the crystal may be unstable against one.", "The values with spin–orbit coupling rest on a further run, with no atom moved and the spins started along c. All the others leave it out.", "The hull is built from a list of measured and predicted phases of these elements, in the same method. Most of those were relaxed by a learned potential and then loosely by DFT, which in a few left the potential's cell as it was.", "The energies of the metals with a U, and of O₂, F₂ and Cl₂, each have a shift that is fitted to measured formation enthalpies.", "The states at the Fermi level are averaged over about 0.1 eV.", "A label such as O1 counts that element's sites, in the structure's order.", "The formation energy is relative to fcc Yb, fcc Cu, W's fitted energy and O₂'s fitted energy.", "r²SCAN binds trivalent Yb too weakly, by about 0.6 eV for each Yb atom beyond its usual error, and divalent YbCl₂ by 0.4, in our tests against measurement. It also puts Yb's filled 4f levels too high, which narrows the gap of a compound of divalent Yb or closes it. r²SCAN binds monovalent Cu in oxides too weakly against divalent Cu and the metal, by about 0.1 eV for each Cu atom in our test against measurement. So it makes Cu₂O unstable against CuO and Cu, though the real one is stable.", "The formation energy isn't corrected for spin–orbit coupling.", "r²SCAN+U can choose the wrong magnetic order, or give one to a crystal that really has none."], "caution": "Some of these results are doubtful; see the notes after them.", "values": {"formation_energy_eV_per_atom": -2.566, "energy_above_hull_meV_per_atom": 198, "band_gap_eV": 0.0, "states_at_fermi_level_per_eV_per_atom": 1.1, "unenhanced_sommerfeld_coefficient_mJ_per_K2_per_mol_of_atoms": 2.6, "density_g_per_cm3": 9.26, "volume_Å3_per_atom": 12.37, "magnetic_order": "ferromagnetic", "kind_of_order_is_decided_in_this_method": false, "net_moment_μB_per_formula_unit": 1.0, "band_gap_with_spin_orbit_eV": 0.0, "states_at_fermi_level_with_spin_orbit_per_eV_per_atom": 1.11, "dimensions_of_bonding": 3, "is_polar": false, "nearest_neighbours_Å": {"W–O": 1.91, "Cu–O": 2.08, "Yb–O": 2.2}, "neighbours": {"Yb": "7 O (5 at 2.20 to 2.32 and 2 at 2.86 Å) [1 more O at 3.20 Å]", "Cu": "6 O (4 at 2.08 and 2 at 2.67 Å)", "W": "6 O (2 at 1.91 and 4 at 1.94 Å) [WO₆ octahedron, angles 87 to 93°]", "O1": "1 W at 1.91 Å, 3 Yb (1 at 2.20 and 2 at 2.86 Å) and 1 Cu at 2.67 Å", "O2": "1 W at 1.94 Å, 1 Cu at 2.08 Å and 2 Yb at 2.31 and 2.32 Å"}, "shortest_distances_of_other_pairs_Å": {"Yb–W": 3.22, "Yb–Cu": 3.37, "Yb–Yb": 3.54, "Cu–W": 3.78}, "lowest_mixture_of_other_formulas": [{"formula": "Yb2WO6", "space_group": "P2/c", "share_of_atoms": 0.9, "formation_energy_eV_per_atom": -3.072, "structure_is_from": "the Materials Project"}, {"formula": "Cu", "share_of_atoms": 0.1}], "energy_above_that_mixture_meV_per_atom": 198}, "structure": {"cell": {"a": 9.854, "b": 5.387, "c": 5.304, "beta": 118.55}, "sites": [["Yb", "4i", 0.2435, 0, 0.711], ["Cu", "2a", 0, 0, 0], ["W", "2d", 0, 0.5, 0.5], ["O", "4i", 0.3015, 0, 0.1657], ["O", "8j", 0.078, 0.2523, 0.3365]], "relaxed_in": "r²SCAN+U (U = 3 eV on W)", "before_relaxation": {"source": "a calculated one from the Alexandria database", "space_group": "C2/m", "cell": {"a": 9.965, "b": 5.356, "c": 5.295, "beta": 121.22}, "sites": [["Yb", "4i", 0.2482, 0, 0.7146], ["Cu", "2a", 0, 0, 0], ["W", "2d", 0, 0.5, 0.5], ["O", "4i", 0.2882, 0, 0.1726], ["O", "8j", 0.0668, 0.248, 0.3178]]}}, "notes_on_the_results": {"notes": ["Through its 7 O, Yb shares edges with 4 Yb, 3 Cu and 3 W, and corners with 2 Yb, 1 Cu and 1 W. Through its 6 O, Cu shares edges with 6 Yb, and corners with 2 Yb and 6 W. Through its 6 O, W shares edges with 6 Yb, and corners with 2 Yb and 6 Cu.", "Another structure of this formula, one built by analogy with a form of Sr₂CuWO₆, in space group I4/m, lies 68 meV per atom above the crystal.", "The magnetic order is undecided, since the states that were compared may fill their orbitals differently.", "Occupations of the d shells' natural orbitals, out of 1 for each spin, with U = 3 eV on W: W, majority 0.40 × 2, 0.37, 0.36, 0.33 and minority 0.40, 0.39, 0.35, 0.34, 0.31.", "The crystal comes out as a metal with its U, which suits insulators: a U favours moments, and an order of charges or orbitals that would open a gap can be missed."]}, "run_times": {"relaxation_and_ground_state": ["The learned potential PET-MAD, first guess at the structure, which DFT may not use (10 atoms): 11 s on 4 vCPUs (AMD EPYC).", "r²SCAN+U single point, 2 runs (10 atoms): 71 s (252 k-points, light settings) and 2.4 min (72 k-points, spin-polarised) on 4 vCPUs (Intel Xeon).", "r²SCAN+U single point, 20 runs (spin-polarised): from 26 s (10 atoms, 240 k-points, light settings) to 26 min (20 atoms, 120 k-points, light settings) on 16 vCPUs (Intel Xeon), summing to 96 min.", "r²SCAN+U relaxation, 3 runs (10 atoms, spin-polarised): from 7.3 min (300 k-points, 12 steps) to 11 min (720 k-points, 9 steps) on 16 vCPUs (Intel Xeon), summing to 27 min.", "r²SCAN+U single point with band energies, 3 runs (10 atoms, 720 k-points, spin-polarised): from 1.9 min (bands at 22 k-points) to 3.5 min (bands at 531 k-points) on 16 vCPUs (Intel Xeon), summing to 7.4 min.", "r²SCAN+U single point with density of states (10 atoms, 162 k-points, 1,296-point k-mesh for the density of states, spin-polarised): 56 s on 16 vCPUs (Intel Xeon).", "r²SCAN+U+SOC single point with density of states (10 atoms, 162 k-points, 1,296-point k-mesh for the density of states): 7.2 min on 16 vCPUs (Intel Xeon).", "Together these used 37 vCPU-hours."]}}